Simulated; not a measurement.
{"title": "A matched pair for the selective deposition of Mo: MoO₂Cl₂, with SiMe₂(NMe₂)₂ as the inhibitor, on Mo(110) and on hydroxylated Si₃N₄", "precursor": "MoO₂Cl₂ [dichlorodioxomolybdenum]", "inhibitor": "SiMe₂(NMe₂)₂ [bis(dimethylamino)dimethylsilane]", "co-reactant": "H₂ [hydrogen]", "series": ["Selective deposition: MoO₂Cl₂ [dichlorodioxomolybdenum], after each inhibitor, on two surfaces. The first is bare Mo(110), and the second is β-Si₃N₄(0001) with 6.0 OH and 6.0 NH per nm²", "Selective deposition: MoO₂Cl₂ [dichlorodioxomolybdenum], after SiMe₂(NMe₂)₂ [bis(dimethylamino)dimethylsilane], on two surfaces. The first is bare Mo(110), and the second is each member in turn"], "method": "Plane-wave PAW DFT, on periodic slabs. Learned potentials quenched any glass and proposed the poses and paths, and r²SCAN+rVV10 refined the lowest, so it gives the structures, bond lengths and charges. The other functionals' energies are single points on those structures, with hybrids only where the slab has a gap. A lower pose or path may exist, and only a few sorts of first reaction were searched. On a layer those were up to three sorts at what is left of the surface, and one attack on the inhibitor.", "known_errors": "Such calculations failed our test of whether they predict a measured selectivity. A kinetic rule, which we fixed beforehand, turned their energies into a call of growth on one surface, on the other, or with no selectivity. It was right for 22 of 50 published cases (44%), where always saying “no selectivity” is right for 25. Of the 25 selective cases it got 6 and had 3 backwards, and it called 9 of the other 25 selective. Where all the functionals agreed it was right for 19 of 38. On 24 further cases it got 11, as does that same guess. This tests the slabs, the energies and that rule together, and says nothing of any one energy's accuracy. The simpler comparisons of rates that are given here weren't tested themselves, and neither they nor the methods' agreement should be read as a forecast of whether or where a film grows. Each surface is one small, ideal patch, which is taken to stay as it is. A rate is that of the most reactive site that was found, however scarce, so a face with few such sites can seem as reactive as one with many. Steps, grain boundaries, dirt, later reactions, the precursor's decomposition in the gas and the growth of nuclei are left out, so a ratio of first steps' rates isn't a film's selectivity. This method's transition states missed our check against measurements: r²SCAN+rVV10 put 18 of 19, mostly of small molecules on silicon and metals, lower against the gas than experiments do, and was off by 0.38 eV on average (76% of their mean size, or 3.7 decades in a rate at 250 °C), and rev-vdW-DF2 by 0.30 eV (59%). A second check judged r²SCAN+rVV10's mean errors by pass marks that we fixed beforehand. Its measurements are mostly of small molecules, and its desorptions mostly of weakly bound ones, near 200 K. The 55 free-energy barriers to desorption from metals were 22% off, mostly too high, which passes, but is no better than guessing one value for all (rev-vdW-DF2 was 30% off, mostly too low, and misses). Without Au and Ag r²SCAN+rVV10's error is 32%, which would miss. The 31 on bare oxides and graphite were 18% off, which passes (rev-vdW-DF2 was 29% off, and misses). The 20 prefactors of desorption were 1.5 decades off, mostly too high, which only just passes, but is no better than guessing one value for all. The 16 free-energy barriers to a first reaction on metals were 26% off, mostly too low, which misses (rev-vdW-DF2 was 26% off, mostly too low, and misses). The 14 free-energy barriers to a layer's decomposition on metals were 51% off, mostly too high, which misses, and is no better than guessing one value for all (rev-vdW-DF2 was 50% off, and misses). The worst was four times too high, in a perfect layer that left its fragments no free site, and 3 more layers gave no value. The 10 chances that a precursor reacts at a collision were 4.2 decades off, too high in 8, which misses, and is no better than guessing one value for all (rev-vdW-DF2 was 4.0 decades off, too high in 8, and misses). About half of those references are our estimates from the dose that saturates a face, whereas the calculation is for its best site. The 12 chances that H₂ or CH₄ reacts at a collision with a metal were 1.6 decades off, too high in 12, which passes (rev-vdW-DF2 was 1.0 decades off, too high in 10, and passes). The 43 full layers' densities were 27% off, which misses. On metals the outcome was right for 42 of 43 molecules that react on heating, and 18 of 27 that leave whole, which misses. Another 5 of its slowest cases hadn't ended. No rate was checked for a precursor of Mo, Ru or Hf, on a native oxide, or for any precursor on a layer. The hydroxylated Si₃N₄ slab isn't in its lowest form. The values here count from the slab as it was prepared, unless they say otherwise.", "definitions": "Energies are electronic ones, in eV, with no zero-point term. A binding energy, a top and a reaction energy count from the surface and the molecule apart, and are negative where they lie lower. A reaction's top is its highest saddle, or what stands in for one, and its products may lie higher still. Its barrier is that top above the whole molecule's bound state, as it's given. No barrier was searched between that state and the gas or a path's start, so the desorption barrier is taken as the binding's size. A reaction's values are those of the site where its path was followed, and its product may lie lower at another. A table of the fastest reaction's rates takes each method's own fastest at each temperature. But on a layer each reaction's way in from the gas was followed too, and gives the top where it's the harder step. A layer's loss counts from the intact layer, with any co-reactant apart. It's that of one of the better-held molecules, so a weaker one may go sooner, and the last ones later. A method that has no value for it is given r²SCAN+rVV10's in the fates. Those and the uptakes are a freshly dosed layer's, before any co-reactant. A star marks what is bound to the surface, and ·H a molecule or ligand that has taken up a hydrogen.", "rates": {"about": "Rates are by transition-state theory, from each named method's energies on r²SCAN+rVV10's structures, with a value for each temperature. The spread is the range of the methods' logarithms. rev-vdW-DF2 and optB88-vdW are close kin, so their agreement shows little. Gases are ideal, with their translation, rigid rotation, symmetry number and spin. Calculated vibrations are r²SCAN+rVV10's harmonic ones, of the whole molecule and of the surface's light atoms that it engages. A small imaginary one counts as real, and any under 50 cm⁻¹ is raised to that. Vibrations from the clean face are r²SCAN+rVV10's harmonic ones for the same sort of state without the inhibitor, so they leave out any entropy that crowding takes. Estimated vibrations come from a rule of ours, which turns a gas's rigid motions into soft vibrations and is fitted to calculated ones, so their prefactors are only typical ones. On 919 calculated states, most of them outside that fit, it misses the free energy's thermal part by 12% on average (about 13-fold in a rate at 280 °C), and by far more with bulky ligands, so it's shifted to match a like calculated state where there is one. Every site is taken to cover 0.2 nm², to match the calculated one, to ignore its neighbours and to trap each molecule that strikes it while it's empty. Desorption follows from that by detailed balance. “At once” marks a constant over kT/h, about 10¹³ s⁻¹, where this theory fails and no spread is given. A reaction's rate is how fast an unreacted site is converted for good, if that were its only reaction. A product can fall back until its by-product leaves, or until a further step uses it up, which is assumed to take a second. Only the time that a site spends unreacted is counted, so a rate can exceed that step's. A reaction with no barrier, whose product lies below the bound molecule, is taken straight from the gas, with no wait as that molecule, so its rate is an upper limit. A layer's group that leaves as a molecule counts as lost only once it's in the gas. An H atom that splits off an arriving molecule on a metal is assumed not to return. The rate includes the wait for a molecule, so it can't exceed the collisions, and methods that all reach that limit may still differ on the barrier. Tunnelling, other conformers and a weakly bound molecule's free gliding are left out, so the spread isn't the whole error. These are single steps on an ideal face, and not rates of growth.", "celsius": [250, 400, 550], "pressures_Pa": {"precursor": 10, "inhibitor": 100, "co-reactant": 100}}, "surfaces": {"Mo(110)": {"is": "bare Mo(110)", "work_function_eV": {"r²SCAN+rVV10": 4.74}}, "hydroxylated Si₃N₄": {"is": "β-Si₃N₄(0001) with 6.0 OH and 6.0 NH per nm²", "note": "The crystal's own narrow channels run straight through the slab, to its held back. Its lowest empty level lies at its back.", "slab's_band_edges_from_the_vacuum_eV": {"r²SCAN+rVV10": {"highest_filled": -6.61, "lowest_empty": -1.92}, "HSE06-D3(BJ)": {"highest_filled": -7.25, "lowest_empty": -2.17}}}}, "precursor_on_the_clean_surfaces": {"Mo(110)": {"cell": "1.12 nm², 64 atoms before the gas, 3×3 k-points and 540 eV", "doubts": ["Some of these results are doubtful; see the notes after them."], "whole_molecule": {"held_by": "4 bonds between its Mo and the face's Mo, 4 bonds between its O and the face's Mo and 5 bonds between its Cl and the face's Mo", "shortest_distances_Å": {"its Mo to the face's Mo": 2.39, "its O to the face's Mo": 1.91, "its Cl to the face's Mo": 2.51}, "its_most_stretched_bond": "Mo–Cl, by 27%", "bader_charge_of_the_bound_molecule_e": -2.42, "binding_energy_eV": {"r²SCAN+rVV10": -5.06, "rev-vdW-DF2": -4.54, "optB88-vdW": -4.52, "spread": "0.54 eV (11%)"}, "vibrations": "calculated", "desorption": {"log10_prefactor_per_second_at_400_C": 17.6, "log10_rate_constant_per_second": {"r²SCAN+rVV10": [-30.1, -19.5, -12.7], "rev-vdW-DF2": [-25.1, -15.5, -9.5], "optB88-vdW": [-24.9, -15.4, -9.4], "spread": [5.2, 4.1, 3.3]}}}, "fastest_reaction_by_r²SCAN+rVV10_at_400_C": {"equation": "MoO₂Cl₂ → MoO₂Cl* + Cl*", "doubts": ["Some of these results are doubtful; see the notes after them."], "sort": "scission of its Mo–Cl bond", "bader_charge_of_the_gas's_atoms_at_its_end_e": -2.71, "reaction_energy_eV": {"r²SCAN+rVV10": -5.98, "rev-vdW-DF2": -5.35, "optB88-vdW": -5.3, "spread": "0.68 eV (11%)"}, "vibrations": "calculated", "notes_on_the_results": {"doubts": ["No barrier was found on the path to its product, so its rate is an upper limit.", "Its reaction energy is that of a lower form of the product, to which no way was calculated."]}}, "other_reactions": [{"equation": "MoO₂Cl₂ → MoOCl* + O* + Cl*, in which further bonds part too", "doubts": ["Some of these results are doubtful; see the notes after them."], "r²SCAN+rVV10": {"reaction_energy_eV": -6.15}, "notes_on_the_results": {"doubts": ["Another proposed path, which might be lower, came to nothing in DFT.", "One of its bonds parts where no saddle was located, so its saddle is that of another stage.", "Bonds other than its own changed too, and the energies include that."]}}], "notes_on_the_results": {"doubts": ["The bound molecule has a bond far longer than in the gas (Mo–Cl, by 27%), so it's only loosely called whole.", "The single point of the bound molecule has a force of 0.18 eV/Å, where the run that made its structure had 0.02. That run had no spin, and the single point has moments."]}}, "hydroxylated Si₃N₄": "It isn't given here."}, "inhibitor_on_the_clean_surfaces": {"Mo(110)": {"cell": "1.12 nm², 64 atoms before the gas, 3×3 k-points and 510 eV", "doubts": ["Some of these results are doubtful; see the notes after them."], "whole_molecule": {"held_by": "2 bonds between its N and the face's Mo, 2 bonds between its Si and the face's Mo and 2 bonds between its C and the face's Mo", "shortest_distances_Å": {"its N to the face's Mo": 2.25, "its Si to the face's Mo": 2.76, "its C to the face's Mo": 2.63}, "its_most_stretched_bond": "Si–N, by 16%", "bader_charge_of_the_bound_molecule_e": -0.75, "binding_energy_eV": {"r²SCAN+rVV10": -1.84, "rev-vdW-DF2": -1.55, "optB88-vdW": -1.46, "spread": "0.38 eV (21%)"}, "vibrations": "calculated", "desorption": {"log10_prefactor_per_second_at_400_C": 21.1, "log10_rate_constant_per_second": {"r²SCAN+rVV10": [3.5, 7.4, 9.9], "rev-vdW-DF2": [6.2, 9.6, 11.7], "optB88-vdW": [7.1, 10.3, 12.2], "spread": [3.6, 2.9, 2.3]}}}, "fastest_reaction_by_r²SCAN+rVV10_at_400_C": {"equation": "SiMe₂(NMe₂)₂ → C₆H₁₇N₂Si* + H*, by C–H scission", "doubts": ["Some of these results are doubtful; see the notes after them."], "sort": "scission of one of its C–H bonds", "lengths_at_its_top_Å": {"C–H, parting": 1.44}, "bader_charge_of_the_gas's_atoms_at_its_end_e": -1.15, "reaction_energy_eV": {"r²SCAN+rVV10": -2.79, "rev-vdW-DF2": -2.43, "optB88-vdW": -2.37, "spread": "0.42 eV (15%)"}, "vibrations": "calculated and estimated", "log10_prefactor_per_second_at_400_C": 13.3, "notes_on_the_results": {"doubts": ["Its reaction energy is that of a lower form of the product, to which no way was calculated."]}}, "other_reactions": [{"equation": "SiMe₂(NMe₂)₂ → SiMe₂(NMe₂)* + NMe₂*", "doubts": ["Some of these results are doubtful; see the notes after them."], "r²SCAN+rVV10": {"reaction_energy_eV": -2.49}, "notes_on_the_results": {"doubts": ["At 400 °C its product mostly falls back.", "On its path the molecule comes near its periodic image, so the values include that contact."]}}], "notes_on_the_results": {"doubts": ["The bound molecule comes within 3.0 Å of its periodic image, so its energy includes that contact."]}}, "hydroxylated Si₃N₄": {"cell": "1.50 nm², 150 atoms before the gas, 1×1 k-points and 540 eV", "whole_molecule": {"held_by": "1 hydrogen bond between its N and the face's H", "shortest_distances_Å": {"its N to the face's H": 1.51}, "its_most_stretched_bond": "Si–N, by 4%", "bader_charge_of_the_bound_molecule_e": 0.13, "binding_energy_eV": {"r²SCAN+rVV10": -0.99, "rev-vdW-DF2": -0.92, "optB88-vdW": -1.14, "HSE06-D3(BJ)": -1.01, "ωB97M-V": -0.95, "spread": "0.22 eV (22%)"}, "vibrations": "calculated", "desorption": {"log10_prefactor_per_second_at_400_C": 18.0, "log10_rate_constant_per_second": {"r²SCAN+rVV10": [9.5, 11.4, 12.6], "rev-vdW-DF2": [10.1, 11.9, 13.0], "optB88-vdW": [8.0, 10.2, 11.6], "HSE06-D3(BJ)": [9.3, 11.2, 12.4], "ωB97M-V": [9.8, 11.6, 12.8], "spread": [2.1, 1.7, 1.4]}}}, "fastest_reaction_by_r²SCAN+rVV10_at_400_C": {"equation": "O–H* + SiMe₂(NMe₂)₂ → O–SiMe₂(NMe₂)* + HNMe₂", "doubts": ["Some of these results are doubtful; see the notes after them."], "sort": "exchange of its NMe₂ with the face's O–H", "lengths_at_its_top_Å": {"O–H, parting": 2.29, "H–N, forming": 1.01, "Si–O, forming": 1.81}, "reaction_energy_with_the_by_product_in_the_gas_eV": {"r²SCAN+rVV10": -1.1, "rev-vdW-DF2": -1.01, "optB88-vdW": -1.19, "HSE06-D3(BJ)": -1.2, "ωB97M-V": -1.18, "spread": "0.19 eV (17%)"}, "desorption_barrier_of_the_by_product_eV": {"r²SCAN+rVV10": 0.86, "rev-vdW-DF2": 0.86, "optB88-vdW": 0.96, "HSE06-D3(BJ)": 0.87, "ωB97M-V": 0.78, "spread": "0.18 eV (21%)"}, "vibrations": "calculated", "log10_prefactor_per_second_at_400_C": 11.4, "notes_on_the_results": {"doubts": ["Another proposed path, which might be lower, came to nothing in DFT."]}}}}, "inhibitor_layers": {"Mo(110)": {"form": "a layer of SiC₆H₁₇N₂ from SiMe₂(NMe₂)₂, held by C–Mo and N–Mo bonds (SiMe₂(NMe₂)₂ → SiC₆H₁₇N₂* + ½ H₂)", "doubts": ["Some of these results are doubtful; see the notes after them."], "molecules_in_the_cell": 3, "molecules_per_nm2": 2.0, "height_Å": 5.6, "bonds_to_the_face": {"C–Mo": {"for_each_molecule": 2.3, "mean_Å": 2.39}, "N–Mo": {"for_each_molecule": 1.7, "mean_Å": 2.5}}, "share_of_the_face_hidden_from_above": 0.94, "widest_opening_from_above_Å": 1.3, "widest_opening_with_one_missing_Å": 5.2, "energy_of_adding_the_first_eV": {"r²SCAN+rVV10": -2.08, "rev-vdW-DF2": -1.85, "optB88-vdW": -1.8, "spread": "0.28 eV (13%)"}, "loss_by_heat": {"equation": "C₆H₁₇N₂Si* → CH₂* + C₅H₁₅N₂Si*", "doubts": ["Only the scission of one of each molecule's Si–C bonds was searched. Its other bonds may part far sooner.", "Some of these results are doubtful; see the notes after them."], "reaction_energy_eV": {"r²SCAN+rVV10": -0.36, "rev-vdW-DF2": -0.3, "optB88-vdW": -0.18, "spread": "0.18 eV (50%)"}, "vibrations": "calculated and estimated", "log10_rate_of_crossing_its_top_per_molecule_per_second": {"r²SCAN+rVV10": [10.7, 11.2, 11.5], "rev-vdW-DF2": [11.1, 11.5, 11.7], "optB88-vdW": [10.3, 10.9, 11.2], "spread": [0.8, 0.6, 0.5]}, "notes_on_the_results": {"doubts": ["By r²SCAN+rVV10 at 400 °C its product mostly falls back, so its rate of crossing is an upper limit on its decomposing by this path.", "In C₆H₁₇N₂Si* → CH₂* + C₅H₁₅N₂Si* nothing was followed to the gas. Its products lie where the path ended, which may be far above their lowest places. So the molecule may decompose nearly as fast as it crosses that top."]}}, "notes_on_the_results": {"doubts": ["The program warned of the cell with 4 molecules (density in vacuum)."]}}, "hydroxylated Si₃N₄": {"form": "a layer of SiC₄H₁₂N from SiMe₂(NMe₂)₂, held by Si–O bonds, in place of some of the face's H (SiMe₂(NMe₂)₂ + H* → SiC₄H₁₂N* + C₂H₇N)", "molecules_in_the_cell": 3, "molecules_per_nm2": 2.0, "height_Å": 3.9, "bonds_to_the_face": {"Si–O": {"for_each_molecule": 1.0, "mean_Å": 1.65}}, "hydrogen_bonds": {"the face's O–H to its N": {"for_each_molecule": 1.0, "mean_Å": 2.26}}, "share_of_the_face_hidden_from_above": 0.85, "widest_opening_from_above_Å": 1.3, "widest_opening_with_one_missing_Å": 6.7, "face's_protons_left_in_the_cell": {"N–H": 9, "O–H": 6}, "energy_of_adding_the_first_eV": {"r²SCAN+rVV10": -1.19, "rev-vdW-DF2": -1.08, "optB88-vdW": -1.27, "HSE06-D3(BJ)": -1.25, "ωB97M-V": -1.27, "spread": "0.19 eV (16%)"}, "loss_by_heat": {"equation": "C₄H₁₂NOSi* + H* → C₄H₁₃NOSi", "reaction_energy_with_the_by_product_in_the_gas_eV": {"r²SCAN+rVV10": 4.5, "rev-vdW-DF2": 4.13, "optB88-vdW": 4.48, "HSE06-D3(BJ)": 4.59, "ωB97M-V": 4.66, "spread": "0.53 eV (12%)"}, "vibrations": "calculated", "log10_rate_per_molecule_per_second": {"r²SCAN+rVV10": [-22.1, -12.7, -6.8], "rev-vdW-DF2": [-18.5, -9.9, -4.6], "optB88-vdW": [-21.9, -12.6, -6.7], "HSE06-D3(BJ)": [-23.0, -13.4, -7.4], "ωB97M-V": [-23.7, -13.9, -7.8], "spread": [5.2, 4.0, 3.2]}}, "loss_by_H₂": {"equation": "C₄H₁₂NSi* + H₂ → C₄H₁₃NSi + H*", "reaction_energy_with_the_by_product_in_the_gas_eV": {"r²SCAN+rVV10": 1.66, "rev-vdW-DF2": 1.53, "optB88-vdW": 1.87, "HSE06-D3(BJ)": 1.64, "ωB97M-V": 1.79, "spread": "0.34 eV (20%)"}, "vibrations": "calculated", "log10_rate_per_molecule_per_second": {"r²SCAN+rVV10": [-21.0, -15.5, -11.9], "rev-vdW-DF2": [-20.6, -15.1, -11.7], "optB88-vdW": [-21.3, -15.7, -12.1], "HSE06-D3(BJ)": [-21.0, -15.4, -11.9], "ωB97M-V": [-22.1, -16.3, -12.7], "spread": [1.5, 1.2, 1.0]}}}}, "precursor_on_a_full_layer": {"Mo(110)": {"note": "These take the layer as given, though r²SCAN+rVV10 doesn't show it to stay at 250 or 400 or 550 °C.", "cell": "1.54 nm², with 166 atoms in the slab and its layer, 2×2 k-points and a cutoff of 540 eV", "doubts": ["Some of these results are doubtful; see the notes after them."], "not_searched": ["No further reaction was searched, since in the learned potential the precursor reacts freely with the face itself."], "whole_molecule": {"held_by": "the charge that it has traded with the surface, with no bond or hydrogen bond, going by distances", "shortest_distances_Å": {"its Mo to an inhibitor's H": 2.86}, "height_of_its_Mo_above_the_undisturbed_layer's_highest_heavy_atom_Å": 0.4, "bader_charge_of_the_bound_molecule_e": -0.83, "binding_energy_eV": {"r²SCAN+rVV10": -1.45, "rev-vdW-DF2": -1.16, "optB88-vdW": -1.39, "spread": "0.29 eV (20%)"}, "vibrations": "estimated", "desorption": {"log10_prefactor_per_second_at_400_C": 16.4, "log10_rate_constant_per_second": {"r²SCAN+rVV10": [3.8, 6.7, 8.4], "rev-vdW-DF2": [6.6, 8.8, 10.2], "optB88-vdW": [4.4, 7.1, 8.8], "spread": [2.8, 2.1, 1.8]}}}, "notes_on_the_results": {"doubts": ["The bound precursor is partly or wholly an ion, with no bond to the face or the layer. Such ions repel, so this binding holds only for about one to a cell, and doesn't show that they would fill the sites. No hybrid checked that transfer of charge, which semilocal functionals tend to overstate."]}}, "hydroxylated Si₃N₄": {"cell": "1.50 nm², with 201 atoms in the slab and its layer, 1×1 k-points and a cutoff of 540 eV", "doubts": ["Some of these results are doubtful; see the notes after them."], "whole_molecule": {"held_by": "bonding of its Mo to an inhibitor's N", "shortest_distances_Å": {"its Mo to an inhibitor's N": 2.39}, "height_of_its_Mo_above_the_undisturbed_layer's_highest_heavy_atom_Å": 2.0, "bader_charge_of_the_bound_molecule_e": -0.2, "binding_energy_eV": {"r²SCAN+rVV10": -0.66, "rev-vdW-DF2": -0.54, "optB88-vdW": -0.67, "HSE06-D3(BJ)": -0.67, "spread": "0.13 eV (20%)"}, "vibrations": "estimated", "desorption": {"log10_rate_constant_per_second": {"r²SCAN+rVV10": [12.2, "at once", "at once"], "rev-vdW-DF2": ["at once", "at once", "at once"], "optB88-vdW": [12.2, "at once", "at once"], "HSE06-D3(BJ)": [12.2, "at once", "at once"]}}}, "fastest_reaction_by_r²SCAN+rVV10_at_400_C": {"equation": "O–H* + MoO₂Cl₂ → O–MoO₂Cl* + HCl", "doubts": ["Some of these results are doubtful; see the notes after them."], "sort": "exchange of its Cl with the face's O–H", "lengths_at_its_top_Å": {"O–H, parting": 1.3, "H–Cl, forming": 1.47, "Mo–O, forming": 2.04}, "reaction_energy_with_the_by_product_in_the_gas_eV": {"r²SCAN+rVV10": 0.61, "rev-vdW-DF2": 0.76, "optB88-vdW": 0.61, "HSE06-D3(BJ)": 0.51, "spread": "0.25 eV (41%)"}, "desorption_barrier_of_the_by_product_eV": {"r²SCAN+rVV10": 0.28, "rev-vdW-DF2": 0.26, "optB88-vdW": 0.31, "HSE06-D3(BJ)": 0.29, "spread": "0.05 eV (18%)"}, "vibrations": "calculated and estimated", "log10_prefactor_per_second_at_400_C": 13.2, "notes_on_the_results": {"doubts": ["Its saddle wasn't followed down to the reactants and the products."]}}, "notes_on_the_results": {"doubts": ["D3's coefficients for Mo switch near these structures, by a step of about 0.12 eV for each such atom, so HSE06-D3(BJ)'s values are less sure."]}}}, "precursor_on_a_layer_with_one_molecule_missing": {"Mo(110)": {"note": "These take the layer as given, though r²SCAN+rVV10 doesn't show it to stay at 250 or 400 or 550 °C.", "cell": "1.54 nm², with 140 atoms in the slab and its layer, 2×2 k-points and a cutoff of 540 eV", "not_searched": ["No further reaction was searched, since in the learned potential the precursor reacts freely with the face itself."], "whole_molecule": "No adsorbed state in which it stays whole is given.", "fastest_reaction_by_r²SCAN+rVV10_at_400_C": {"equation": "MoO₂Cl₂ → MoO₂Cl* + Cl*", "doubts": ["Some of these results are doubtful; see the notes after them."], "sort": "scission of its Mo–Cl bond", "reaction_energy_eV": {"r²SCAN+rVV10": -5.49, "rev-vdW-DF2": -4.95, "optB88-vdW": -5.02, "spread": "0.54 eV (10%)"}, "vibrations": "from the clean face", "notes_on_the_results": {"doubts": ["No barrier was found on the path to its product, so its rate is an upper limit.", "That nothing hinders its way from the gas is the learned potential's finding alone."]}}, "other_reactions": [{"equation": "MoO₂Cl₂ → its products* (Mo–Cl parted)", "doubts": ["Some of these results are doubtful; see the notes after them."], "r²SCAN+rVV10": {"reaction_energy_eV": -5.82}, "notes_on_the_results": {"doubts": ["No barrier was found.", "That nothing hinders its way from the gas is the learned potential's finding alone."]}}], "notes_on_the_results": {"doubts": ["No sound bound state of the whole precursor was found, but a pose reacted as DFT relaxed it."]}}, "hydroxylated Si₃N₄": {"cell": "1.50 nm², with 184 atoms in the slab and its layer, 1×1 k-points and a cutoff of 540 eV", "doubts": ["Some of these results are doubtful; see the notes after them."], "whole_molecule": {"held_by": "bonding of its Mo to the face's O and hydrogen bonding of its O to the face's H", "shortest_distances_Å": {"its O to the face's H": 1.81, "its Mo to the face's O": 2.22}, "height_of_its_Mo_above_the_undisturbed_layer's_highest_heavy_atom_Å": -0.7, "bader_charge_of_the_bound_molecule_e": -0.11, "binding_energy_eV": {"r²SCAN+rVV10": -0.93, "rev-vdW-DF2": -0.75, "optB88-vdW": -0.98, "HSE06-D3(BJ)": -1.04, "spread": "0.29 eV (31%)"}, "vibrations": "estimated", "desorption": {"log10_prefactor_per_second_at_400_C": 17.1, "log10_rate_constant_per_second": {"r²SCAN+rVV10": [8.2, 10.2, 11.4], "rev-vdW-DF2": [9.9, 11.5, 12.5], "optB88-vdW": [7.7, 9.8, 11.1], "HSE06-D3(BJ)": [7.1, 9.4, 10.8], "spread": [2.8, 2.1, 1.7]}}}, "fastest_reaction_by_r²SCAN+rVV10_at_400_C": {"equation": "O–H* + MoO₂Cl₂ → O–MoO₂Cl* + HCl", "sort": "exchange of its Cl with the face's O–H", "lengths_at_its_top_Å": {"O–H, parting": 1.25, "H–Cl, forming": 1.51, "Mo–O, forming": 1.96}, "reaction_energy_with_the_by_product_in_the_gas_eV": {"r²SCAN+rVV10": -0.05, "rev-vdW-DF2": 0.0, "optB88-vdW": -0.19, "HSE06-D3(BJ)": -0.26, "spread": "0.26 eV"}, "desorption_barrier_of_the_by_product_eV": {"r²SCAN+rVV10": 0.54, "rev-vdW-DF2": 0.49, "optB88-vdW": 0.56, "HSE06-D3(BJ)": 0.52, "spread": "0.07 eV (13%)"}, "vibrations": "calculated and estimated", "log10_prefactor_per_second_at_400_C": 13.2}, "other_reactions": [{"equation": "O–[C₄H₁₂NSi]* + MoO₂Cl₂ → O–MoOCl₂(O[C₄H₁₂NSi])*, where the inhibitor's group is in square brackets", "r²SCAN+rVV10": {"reaction_energy_eV": -0.49}}], "notes_on_the_results": {"doubts": ["D3's coefficients for Mo switch near these structures, by a step of about 0.12 eV for each such atom, so HSE06-D3(BJ)'s values are less sure."]}}}, "comparison": {"about": "These are calculated steps on ideal slabs, and no forecast of whether or where a film grows, even where the methods agree. A rule that we built on such steps called 22 of 50 published cases of selective deposition rightly (44%), where always saying “no selectivity” gets 25. What follows comes from the same states as the rates above. The precursor's uptake is how often an empty site gains it for at least a second. Where the bound molecule stays that long, every collision is assumed to count, less any that a calculated saddle before that state turns back. Otherwise it's the collisions times the chance of its likeliest reaction that leaves its central atom there. It has a range where a product can fall back or carry that atom off, or where the whole molecule, if it ignored its neighbours, would fill most sites but leaves within a second, as the further step that uses that state up takes a second or no time. Where r²SCAN+rVV10 has a by-product leave within that second, its calculated exit is the further step, and gives no range. By our own criterion the inhibitor stays where a lone molecule takes the layer's form within 100 s at 100 Pa, and then can't return to the gas within a second. A form that loses an H to a metal, or an acidic one to a bare metallic nitride's N or a metal's adsorbed O (whose hop to the metal is assumed), stays instead unless it's over 0.2 eV uphill in free energy, with that H adsorbed or gone as H₂ at 0.1 Pa, and always where we lack the H's energy. The layer is then taken to be complete, unless heat removes one of its molecules, or takes one over the top of a scission on a metal (other than a β hydrogen's), within a second, which may only thin it, and the precursor then has no rate. Nor has it where a form that wouldn't last crosses such a top, or loses one of two fragments other than H, sooner than it returns to the gas. Otherwise, where no form stays the surface is taken to be clean, though a few molecules may still break there, and where only another form does, whose layer wasn't calculated, the precursor has no rate. A layer is full by our own cut-off on what a further molecule gains, and a missing molecule's site is as it was before the inhibitor came. Further bonds, cross-links and reactions of a molecule's leftover ligands are left out, and only a few sorts of loss were searched. A form that has given off a by-product is assumed not to return, though on a hydroxylated oxide it might, by taking a neighbouring OH's proton.", "the_inhibitor's_fate": {"Mo(110)": {"note": "These leave out a possible way of decomposing, which wasn't searched.", "r²SCAN+rVV10": ["thins or decomposes", "thins or decomposes", "thins or decomposes"], "rev-vdW-DF2": ["thins or decomposes", "thins or decomposes", "thins or decomposes"], "optB88-vdW": ["thins or decomposes", "thins or decomposes", "thins or decomposes"]}, "hydroxylated Si₃N₄": {"r²SCAN+rVV10": ["stays", "stays", "stays"], "rev-vdW-DF2": ["reacts too slowly to stay", "reacts too slowly to stay", "stays"], "optB88-vdW": ["stays", "stays", "stays"], "HSE06-D3(BJ)": ["stays", "stays", "stays"], "ωB97M-V": ["stays", "stays", "stays"]}}, "at_400_C": {"the inhibitor": "By r²SCAN+rVV10, on Mo(110) the inhibitor thins or decomposes, and on hydroxylated Si₃N₄ it stays. On Mo(110) heat breaks up a better-held molecule of the layer in very roughly 10^-11 s (C₆H₁₇N₂Si* → CH₂* + C₅H₁₅N₂Si*, -0.4 eV), though its fragments may rejoin. What that leaves can differ from the calculated gap. On hydroxylated Si₃N₄ each of its molecules keeps a reactive group on its Si, whose further reactions are left out. By rev-vdW-DF2, on hydroxylated Si₃N₄ it reacts too slowly to stay."}}}